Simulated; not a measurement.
{"formula": "CuNi2S3", "space_group": "Fdd2", "property": "electric field gradients and quadrupole couplings", "method": {"name": "r²SCAN", "program": "our DFT code", "known_error": "In our tests on 74 crystals, none a known magnet or with a U, 83 quadrupole couplings lay typically 10% from the measured ones, but small ones can be far off, and in four salts with nearly degenerate d orbitals Fe's Mössbauer splittings were mostly 1.6 to 3 times too large."}, "notes": ["The gradients are for atoms at rest. Vzz is the tensor's principal value of largest size. A coupling is the size of eQVzz/h, for the isotope's tabulated quadrupole moment Q (Stone, IAEA, INDC(NDS)-0833, 2021). A site's number counts its element's sites in the structure's order.", "The gradients are those of the magnetic state, whose order, uneven filling of the orbitals or slight distortion can give a site a gradient or an asymmetry that the structure's symmetry forbids. Where it makes a site's atoms differ, the largest is given. An NQR line leaves out the hyperfine field of that order, which would split it.", "The remaining notes are on the crystal's structure and ground state.", "Without a U, r²SCAN can turn an insulating sulfide or selenide with moments into a metal, as r²SCAN did GaV₄S₈ in our tests, though most such metals had no gap in HSE06 either.", "r²SCAN can give a metal moments that are too large, or that the real one lacks, and can choose the wrong order."], "caution": "Some of these results are doubtful; see the notes after them.", "structure": {"cell": {"a": 7.291, "b": 21.389, "c": 10.209}, "sites": [["Cu", "16b", -0.002, 0.1664, 0], ["Ni", "8a", 0, 0, 0.4933], ["Ni", "8a", 0, 0, 0.9953], ["Ni", "16b", 0.003, 0.3362, 0.0013], ["S", "16b", 0.0012, 0.2531, 0.1268], ["S", "16b", 0.0041, 0.0804, 0.6244], ["S", "16b", 0.0088, 0.4197, 0.6266]], "relaxed_in": "r²SCAN", "starting_structure": "a calculated one from the Alexandria database"}, "values": {"sites": {"Cu": {"Vzz_1e21_V_per_m2": 1.34, "asymmetry": 0.23, "Vzz_axis": "at 88° to its shortest bond (to S)", "isotope": "63Cu", "quadrupole_coupling_size_MHz": 7.15, "highest_NQR_line_MHz": 3.61}, "Ni1": {"Vzz_1e21_V_per_m2": -5.04, "asymmetry": 0.55, "isotope": "61Ni", "quadrupole_coupling_size_MHz": 19.7, "highest_NQR_line_MHz": 10.4}, "Ni2": {"Vzz_1e21_V_per_m2": -4.08, "asymmetry": 0.69, "isotope": "61Ni", "quadrupole_coupling_size_MHz": 16.0, "highest_NQR_line_MHz": 8.6}, "Ni3": {"Vzz_1e21_V_per_m2": 3.82, "asymmetry": 0.81, "isotope": "61Ni", "quadrupole_coupling_size_MHz": 15.0, "highest_NQR_line_MHz": 8.26}, "S1": {"Vzz_1e21_V_per_m2": 1.6, "asymmetry": 0.4, "isotope": "33S", "quadrupole_coupling_size_MHz": 2.69, "highest_NQR_line_MHz": 1.38}, "S2": {"Vzz_1e21_V_per_m2": 1.8, "asymmetry": 0.64, "isotope": "33S", "quadrupole_coupling_size_MHz": 3.02, "highest_NQR_line_MHz": 1.61}, "S3": {"Vzz_1e21_V_per_m2": 2.78, "asymmetry": 0.92, "isotope": "33S", "quadrupole_coupling_size_MHz": 4.67, "highest_NQR_line_MHz": 2.64}}}, "ground_state": {"method": "r²SCAN", "program": "our DFT code", "energy_above_hull_meV_per_atom": 43, "magnetic_order": "ferrimagnetic"}, "notes_on_the_results": {"notes": ["By Löwdin's projections, Cu's d orbitals hold 9.64 electrons, and dxy + dx²−y² − (dxz + dyz)/2 − dz² is 0.00, with z along the axis of Vzz. These counts move charge from anions to cations, so they compare only between sites with like neighbours, and to about 0.03 electron. A positive imbalance makes Vzz more positive, but uneven p orbitals, which aren't counted, often outweigh it.", "The gradient at Ni1, Ni2 and Ni3 is less sure than the known error says. In our repeats of gradients over 0.3 × 10²¹ V/m² that passed our other checks, our DFT code's and VASP's sizes differed by over a quarter at 17 of 48 sites of Ni and 12 of 44 of Ir, against 4% of all others.", "At Ni1, Ni2, Ni3, S1, S2 and S3, a coarser mesh of k-points may change the gradient by up to a quarter, or by 0.04 × 10²¹ V/m² where it is small.", "Where the asymmetry is near 1, Vzz's sign and axis say little."]}, "run_times": {"this_property": ["Our DFT code, r²SCAN single point with electric field gradients, 2 runs (24 atoms, spin-polarised): 5.1 min (256 k-points) and 11 min (495 k-points) on 16 vCPUs (Intel Xeon).", "Our DFT code, r²SCAN single point (24 atoms, 256 k-points, spin-polarised): 2.4 min on 16 vCPUs (AMD EPYC).", "Together these used 4.8 vCPU-hours."]}}